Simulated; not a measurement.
{"material": "amorphous Pr₀.₇La₀.₃O₀.₉₁N₀.₃₉ on GaN", "family": "amorphous insulators on GaN and silicon carbide", "design": {"channel": "GaN", "host": "Pr", "guest": "La", "share": 0.3, "nitrogen": 0.3}, "what": "one cell of amorphous Pr₀.₇La₀.₃O₀.₉₁N₀.₃₉", "formula": "La12Pr28N16O36", "method": "Quenched from the melt with the learned potential PET-MAD, which also gave the vibrations, and relaxed with its cell in r²SCAN (our DFT code). The gap with vibrations is from one snapshot, so its difference from the gap at rest is noisy. A gap is at Γ. It passes over one filled level for every 20 anions, and up to as many empty ones that are spread over fewer than ten atoms. The optical permittivity is from r²SCAN in VASP.", "check_against_measurements": {"summary": "Barriers for holes were compared with 18 photoemission values from three groups, mostly of simple oxides on GaN. A change of insulator within one group's values was 0.63 eV off, against 1.03 eV for predicting no change, but among the metal oxides alone it was hardly better than predicting no change. Barriers for electrons failed the same check (1.6 eV off, no better than no change), and oxynitrides, the interface's own dipole and the other properties are unchecked.", "properties": {"barrier for holes": {"bar": "missed, with an error in a change of 0.63 eV, where 0.5 was allowed and predicting no change gives 1.03", "least_change_taken_as_resolved": "0.65 eV"}}, "failed": {"barrier for electrons": "an error in a change of 1.63 eV, against a bar of 0.50 and 1.60 for predicting no change"}}, "known_limit": "Against 12 measured cases on GaN and SiC, ten of this method's conduction edges were within about 0.8 eV, as often high as low. MgO's was about 3 eV too low, and that of an oxide of Al and Ti 1.5 eV too high. So a change in the barrier for electrons between insulators was no better than predicting none. Where our DFT code holds a lanthanide's 4f shell in the core, it uses pslibrary's PAW files with an added f projector. That projector was set by agreement with VASP, so a repeat in VASP isn't wholly independent.", "caveats": ["The learned potential treated Pr as La. DFT has Pr with its 4f shell in the core, so the edges leave out any 4f levels.", "By our own rule, a cell is partly crystallised if its cations' strongest Bragg peak is over half a perfect crystal's. Glassy ones have 0.15 to 0.4 of it, and some lie between.", "The hybrid's gaps of these glasses can miss those of real films by about 2 eV either way. Silica's is 9.9 eV against a measured 8.9 (Afanas'ev and Stesmans, 2000), and MgO's barriers on GaN are 2.3 eV for holes and 0.1 for electrons, against a measured 1.2 and 2.8 (Supardan and colleagues, 2019)."], "quench_ps": 13.8, "partly_crystallised": true, "density_g_cm3": 5.786, "optical_permittivity_zz": 4.864, "gap_ev": {"r2scan": 1.626, "hse06": 2.221, "dielectric_dependent_pbe0": 2.643, "dielectric_dependent_pbe0_with_vibrations": 2.491}, "cations": {"La": {"anions_around": 5.333, "median_bond_angstrom": 2.444}, "Pr": {"anions_around": 5.071, "median_bond_angstrom": 2.415}}, "largest_force_left_ev_angstrom": 0.044, "structure_from_learned_potential": {"lattice_angstrom": [[12.224, 0.0, 0.0], [0.0, 12.224, 0.0], [0.0, 0.0, 12.224]], "sites_fractional": [["La", 0.0145, 0.432, 0.7853], ["Pr", 0.0665, 0.0231, 0.084], ["Pr", 0.0827, 0.6854, 0.6228], ["La", 0.8329, 0.6576, 0.2303], ["Pr", 0.6366, 0.6247, 0.4609], ["La", 0.9802, 0.2284, 0.3116], ["Pr", 0.2967, 0.4552, 0.8115], ["Pr", 0.1906, 0.3343, 0.5605], ["N", 0.8777, 0.5413, 0.8768], ["La", 0.3246, 0.9138, 0.5634], ["N", 0.4563, 0.095, 0.9154], ["O", 0.4189, 0.5735, 0.7009], ["Pr", 0.0037, 0.1547, 0.8045], ["Pr", 0.7145, 0.6151, 0.794], ["N", 0.2911, 0.6514, 0.2534], ["N", 0.7059, 0.5419, 0.6138], ["O", 0.515, 0.4164, 0.16], ["Pr", 0.4782, 0.2473, 0.0413], ["N", 0.3583, 0.3265, 0.673], ["Pr", 0.3809, 0.4609, 0.2881], ["Pr", 0.355, 0.9747, 0.0425], ["N", 0.4656, 0.7798, 0.4804], ["La", 0.5849, 0.0686, 0.7787], ["O", 0.0011, 0.5897, 0.1412], ["O", 0.0219, 0.3937, 0.4264], ["Pr", 0.4578, 0.7563, 0.2803], ["Pr", 0.1414, 0.8013, 0.2968], ["O", 0.9412, 0.2866, 0.9359], ["Pr", 0.0645, 0.034, 0.5321], ["Pr", 0.962, 0.694, 0.948], ["O", 0.7484, 0.5157, 0.122], ["La", 0.5589, 0.5349, 0.0106], ["O", 0.6788, 0.0102, 0.4208], ["Pr", 0.61, 0.8929, 0.5492], ["O", 0.0029, 0.7743, 0.7777], ["O", 0.3284, 0.3101, 0.9404], ["Pr", 0.1068, 0.5173, 0.3205], ["Pr", 0.7925, 0.1482, 0.552], ["O", 0.1582, 0.181, 0.4475], ["Pr", 0.839, 0.9591, 0.3023], ["O", 0.7762, 0.2982, 0.4245], ["O", 0.2198, 0.4332, 0.1716], ["O", 0.3985, 0.1368, 0.1694], ["O", 0.0849, 0.6726, 0.4321], ["N", 0.4944, 0.5131, 0.4446], ["O", 0.1414, 0.2838, 0.762], ["N", 0.7114, 0.9901, 0.154], ["N", 0.4844, 0.9004, 0.162], ["O", 0.9204, 0.0812, 0.1827], ["O", 0.8519, 0.3082, 0.1784], ["Pr", 0.2263, 0.5992, 0.0675], ["La", 0.6479, 0.8363, 0.0645], ["O", 0.6333, 0.2137, 0.1585], ["Pr", 0.2536, 0.0993, 0.298], ["O", 0.6539, 0.7285, 0.2305], ["N", 0.1307, 0.1797, 0.1879], ["O", 0.2743, 0.8261, 0.9354], ["Pr", 0.8448, 0.9226, 0.8004], ["Pr", 0.7867, 0.1431, 0.0674], ["O", 0.1779, 0.1083, 0.9393], ["N", 0.9239, 0.0401, 0.6683], ["La", 0.1519, 0.9007, 0.8136], ["O", 0.7853, 0.5388, 0.3635], ["O", 0.958, 0.818, 0.2426], ["O", 0.6415, 0.2324, 0.6842], ["O", 0.2103, 0.9453, 0.1803], ["O", 0.126, 0.4767, 0.9438], ["O", 0.5773, 0.706, 0.9205], ["O", 0.9924, 0.9774, 0.9109], ["O", 0.6711, 0.8913, 0.7281], ["O", 0.7556, 0.1069, 0.8733], ["La", 0.3074, 0.1712, 0.7911], ["Pr", 0.6949, 0.3781, 0.2578], ["O", 0.1492, 0.5148, 0.6667], ["O", 0.4817, 0.002, 0.6237], ["N", 0.2428, 0.7728, 0.6668], ["Pr", 0.8549, 0.4333, 0.5232], ["N", 0.922, 0.0854, 0.4221], ["Pr", 0.5356, 0.4055, 0.6469], ["La", 0.9082, 0.439, 0.0523], ["Pr", 0.1666, 0.2951, 0.0365], ["La", 0.3459, 0.6125, 0.5347], ["N", 0.3706, 0.5809, 0.95], ["O", 0.2076, 0.0315, 0.6865], ["N", 0.8922, 0.3097, 0.6788], ["N", 0.6173, 0.4503, 0.8484], ["La", 0.4072, 0.7209, 0.8315], ["O", 0.198, 0.9347, 0.4178], ["O", 0.2532, 0.4634, 0.4335], ["Pr", 0.5681, 0.0549, 0.2547], ["Pr", 0.7568, 0.3108, 0.8151], ["O", 0.8082, 0.781, 0.9523]]}, "structure_after_r2scan": {"lattice_angstrom": [[12.388, -0.177, -0.282], [-0.177, 12.555, -0.123], [-0.282, -0.123, 11.842]], "sites_fractional": [["La", 0.0112, 0.431, 0.7876], ["Pr", 0.0547, 0.0383, 0.0692], ["Pr", 0.1032, 0.677, 0.6311], ["La", 0.8214, 0.6576, 0.2207], ["Pr", 0.6415, 0.6157, 0.46], ["La", 0.9903, 0.2329, 0.3082], ["Pr", 0.3085, 0.4557, 0.8155], ["Pr", 0.1928, 0.343, 0.552], ["N", 0.8919, 0.537, 0.8849], ["La", 0.3253, 0.8999, 0.5537], ["N", 0.4266, 0.0688, 0.9085], ["O", 0.4186, 0.5681, 0.6962], ["Pr", 0.9827, 0.1638, 0.8019], ["Pr", 0.7243, 0.6083, 0.8022], ["N", 0.3233, 0.6375, 0.2472], ["N", 0.7326, 0.561, 0.6136], ["O", 0.5179, 0.4023, 0.1498], ["Pr", 0.486, 0.2238, 0.0408], ["N", 0.3525, 0.3219, 0.6732], ["Pr", 0.3826, 0.4589, 0.2758], ["Pr", 0.349, 0.9606, 0.0521], ["N", 0.4922, 0.77, 0.4761], ["La", 0.5684, 0.0784, 0.7841], ["O", 0.9998, 0.6086, 0.145], ["O", 0.0189, 0.413, 0.4223], ["Pr", 0.4797, 0.7456, 0.2687], ["Pr", 0.1212, 0.8158, 0.3031], ["O", 0.9885, 0.3106, 0.9435], ["Pr", 0.0756, 0.0697, 0.5483], ["Pr", 0.9778, 0.6879, 0.9528], ["O", 0.7528, 0.5004, 0.1125], ["La", 0.5697, 0.5378, 0.0197], ["O", 0.6868, 0.0056, 0.4329], ["Pr", 0.617, 0.8948, 0.5649], ["O", 0.0186, 0.7821, 0.7827], ["O", 0.3235, 0.2986, 0.9373], ["Pr", 0.1168, 0.5303, 0.3205], ["Pr", 0.7913, 0.1573, 0.5539], ["O", 0.1624, 0.1954, 0.4301], ["Pr", 0.8459, 0.9703, 0.3198], ["O", 0.7553, 0.3054, 0.4321], ["O", 0.2021, 0.4429, 0.174], ["O", 0.3997, 0.1161, 0.179], ["O", 0.1455, 0.6843, 0.4417], ["N", 0.4998, 0.4988, 0.4457], ["O", 0.1234, 0.2179, 0.6865], ["N", 0.7144, 0.9803, 0.1656], ["N", 0.4886, 0.8893, 0.1523], ["O", 0.9273, 0.0781, 0.1935], ["O", 0.8486, 0.3011, 0.1734], ["Pr", 0.246, 0.6212, 0.0575], ["La", 0.6486, 0.8413, 0.0438], ["O", 0.6278, 0.1993, 0.1839], ["Pr", 0.2462, 0.0974, 0.2905], ["O", 0.6405, 0.6993, 0.1766], ["N", 0.1334, 0.1811, 0.1686], ["O", 0.2674, 0.797, 0.9514], ["Pr", 0.8554, 0.9131, 0.8037], ["Pr", 0.779, 0.1346, 0.0801], ["O", 0.1427, 0.0752, 0.8979], ["N", 0.9173, 0.034, 0.6725], ["La", 0.1745, 0.8952, 0.8119], ["O", 0.7805, 0.5401, 0.3553], ["O", 0.938, 0.809, 0.2969], ["O", 0.6282, 0.2364, 0.6836], ["O", 0.1853, 0.9416, 0.1709], ["O", 0.1505, 0.488, 0.9301], ["O", 0.589, 0.7033, 0.9068], ["O", 0.8912, 0.0483, 0.9349], ["O", 0.6734, 0.9213, 0.7598], ["O", 0.6499, 0.1924, 0.9346], ["La", 0.2914, 0.1653, 0.7825], ["Pr", 0.6926, 0.3691, 0.2539], ["O", 0.1527, 0.5055, 0.6724], ["O", 0.4811, 0.9929, 0.6151], ["N", 0.2592, 0.7682, 0.6776], ["Pr", 0.8527, 0.4331, 0.5224], ["N", 0.9256, 0.1134, 0.4307], ["Pr", 0.5233, 0.4015, 0.6391], ["La", 0.9166, 0.4388, 0.0674], ["Pr", 0.171, 0.3155, 0.0375], ["La", 0.3559, 0.6141, 0.5185], ["N", 0.3874, 0.581, 0.9553], ["O", 0.2303, 0.0051, 0.6711], ["N", 0.8809, 0.3091, 0.686], ["N", 0.6153, 0.4578, 0.8372], ["La", 0.4156, 0.7142, 0.8284], ["O", 0.1802, 0.9506, 0.4215], ["O", 0.2606, 0.4667, 0.4248], ["Pr", 0.5717, 0.0406, 0.2631], ["Pr", 0.7334, 0.3205, 0.8221], ["O", 0.828, 0.7759, 0.9633]]}, "run_times": ["r²SCAN and HSE06 on the channel's crystal in our DFT code (4 atoms): 11 s on 16 vCPUs (Intel Xeon).", "melt, quench and vibrations of the glass with PET-MAD, 6 runs (92 atoms): 854 to 1,510 s each on 4 vCPUs (AMD EPYC, Intel Xeon).", "r²SCAN relaxation of the glass in our DFT code, 6 runs (92 atoms): 516 to 866 s each on 16 vCPUs (AMD EPYC, Intel Xeon).", "levels of the glass in our DFT code, once with HSE06 and twice with dielectric-dependent PBE0, 6 runs (92 atoms): 494 to 630 s each on 16 vCPUs (Intel Xeon).", "melt and quench of the insulator on the channel with PET-MAD, 10 runs (275 atoms): 688 to 1,567 s each on 16 vCPUs (AMD EPYC, Intel Xeon).", "r²SCAN relaxation of the stack in our DFT code, 10 runs (365 atoms): 787 to 1,278 s each on 16 vCPUs (AMD EPYC, Intel Xeon)."]}